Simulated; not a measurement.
{"defect": "interstitial O", "place": "1.2 Å into the amorphous Hf₀.₅Zr₀.₅O₂ from interface 1, amorphous Hf₀.₅Zr₀.₅O₂ under amorphous SiO₂", "stack": "amorphous Hf₀.₅Zr₀.₅O₂ on amorphous SiO₂", "series": ["interstitial O beside site 44 in a stack of amorphous HfO₂ on amorphous SiO₂, and in stacks of the same bonding, by the share of Zr among Hf and Zr"], "model": "The clean cell has 225 atoms and is 11.0 × 11.0 Å in the plane. It repeats 12 Å of amorphous Hf₀.₅Zr₀.₅O₂ and 12 Å of amorphous SiO₂, with no vacuum. The periodic stack has 12 Å of amorphous Hf₀.₅Zr₀.₅O₂ and 12 Å of amorphous SiO₂, with two abrupt interfaces and no hydrogen. Both glasses were melted and quenched together, with walls to keep their cations from mixing, on the learned potential NEP89, and then annealed on the learned potential PET-MAD, while a restraint kept the layers from polarising along the normal. This one was chosen from 12 that r²SCAN relaxed, by their energies, gaps, built-in fields and odd coordinations. It was made with Hf, of which Zr then replaced half. r²SCAN aged it by keeping whichever of 483 local disturbances lowered it, and relaxed its atoms and its period at a fixed area. It is one model of many possible local structures.", "method": "Plane-wave PAW DFT in our DFT code, with waves that fade out about a cutoff of 510 eV and end at 561, the one k-point (¼, ¼, ¼) and 0.01 eV of Gaussian smearing. The meta-GGA r²SCAN and the screened hybrid HSE06 each relaxed all the atoms, at a fixed lattice. The learned potential PET-MAD, which knows no charge, relaxed 74 starts near this site and proposed 22 forms. Rough neutral single points, and then the relaxed states' orbitals, suggested which charges could be stable with the Fermi level between about -0.8 and 6.7 eV on HSE06's scale below. No charge past ±4 was tried, nor past ±2 in a cell that differs from the clean one only by an O atom or an added H. r²SCAN relaxed the likeliest forms, and some that were built by rule, with the charge +1, 0, −1 or −2. In each charge that it held, it also relaxed any new form among the lowest two that another learned potential found from those forms and 32 or more distortions. That search had two rounds, whose starts and forms are counted together, repeats included. The second had more and other distortions, and handed up to twice as many forms to r²SCAN. HSE06 relaxed the lowest of them and further starts, with the charge +2, +1, 0, −1 or −2. Each charge's lowest state was then solved again, in every functional, with a free spin and a search for lower electronic states. A charge counts only if it stays at the defect. Its periodic images are removed by this study's own solution of Komsa and Pasquarello's model, with a Gaussian charge and a fitted dipole between layers of calculated permittivity, lined up at the far atoms. As a check, HSE06 relaxed each state again in a cell of twice the area, without that search. A layer's band edges are calculated apart, in the same functional on a k-mesh, and lined up by the potential at its inner atoms. They are the bulk material's, and lack a thin layer's confinement, though a monolayer's are those of the lone sheet. A crystal's have r²SCAN's shift from spin–orbit coupling, which nothing else has, and a glass's lie in the tails of its bands. No energy has vibrations or temperature.", "known_errors": "Against 10 measured levels of dangling bonds at Si and SiC under SiO₂, HSE06 was 0.58 eV off on average (28% of the gap). That failed our check, as it did no better between like cases than predicting no change. On Si its +1/0 levels were on average 0.31 eV too low (28%), and its 0/−1 levels 0.13 eV too high (12%). On SiC those of a C adatom over a second-layer C, which may not be the measured centre, were 2.01 eV too high (62%). Against 46 measured levels of main-group defects in bulk crystals, placed in the middle of such stacks' channels, HSE06 gave a value for 43, and was 0.13 eV off on average (7% of the gap). That missed our marks, but beat predicting no change between like cases. Against 24 measured levels of transition metals placed likewise, HSE06 was 0.18 eV off on average (13% of the gap). That passed our check. Against 9 measured levels in insulators, which are less surely assigned, HSE06 gave a value for 7, and was 0.54 eV off on average (8% of the insulator's calculated gap), mostly too low. That missed our marks, but beat predicting no change between like cases. Against 36 measured valence offsets at insulators, HSE06 was 0.73 eV off on average (36% of their size), mostly too low. That missed our marks, but beat predicting no change between like cases. HSE06's isotropic hyperfine couplings were a median of 22% from 9 measured ones. That missed our marks, but beat predicting no change between like cases. A 4×4 k-mesh moved r²SCAN's formation energies of seven defects by up to 0.03 eV (about 1%) in a stack on Si that is 12 Å wide, and a Si vacancy's by 0.18 eV (about 5%) in one of 11 Å. The search for forms had one round unless the method says two, and it can miss a lower one, above all in a glass. After one round, a harder search put some charge over 0.1 eV lower in r²SCAN in 18 of 70 random defects, by 0.55 eV on average (19% of those formation energies) and up to 1.3. After two, a third round did so in 8 of 50 others, by 0.47 eV on average (23% of those formation energies) and up to 1.0. A state with fewer than two unpaired electrons had our DFT code's light search for lower electronic states, and its standard one lowered none of 180 such states. In 139 defects, VASP's r²SCAN levels on the same structures differed by 0.02 eV on average (0.8% of the first layer's HSE06 gap).", "notes": ["In HSE06 these atoms have left their sites in the clean stack, by up to 1.9 Å: in charge +1, 0, −1 and −2, O215. The energies and levels of such a charge include that rearrangement.", "In HSE06's charge +1, 0, −1 and −2 the added atom has pushed one of the stack's own over 2 Å away. The place given is the added atom's, and the trap may lie several Å from it.", "A cell of twice the area moves HSE06's energy of charge 0 by +0.19 eV, so the values aren't converged to better than that.", "In HSE06's charge +1 the atoms that have moved or rebonded reach nearly or right across the cell, so that form may need its own periodic images. A cell of twice the area gave no check of it.", "A level within about 1 eV of an edge of amorphous Hf₀.₅Zr₀.₅O₂ may be that of a carrier which the glass traps by itself, beside the defect."], "conventions": "Edges, levels and orbitals count from each functional's own valence edge of amorphous Hf₀.₅Zr₀.₅O₂, where that layer comes nearest to the defect. A formation energy has the Fermi level there, and exchanges atoms with O₂ molecules. Atoms keep their numbers in the clean stack. The near atoms' places count from the defect's centre, with z across the layers. Each is at its periodic image nearest that, so a bond may cross the cell's edge. An IAO charge is an atom's charge in our DFT code's intrinsic atomic orbitals. A distortion includes any shift of whole layers against each other, which so small a cell can exaggerate.", "band_edges_eV": {"HSE06": {"amorphous Hf₀.₅Zr₀.₅O₂": {"valence": 0.0, "conduction": 5.31}, "amorphous SiO₂": {"valence": -0.76, "conduction": 6.71}}, "HISS": {"amorphous Hf₀.₅Zr₀.₅O₂": {"valence": 0.0, "conduction": 6.11}, "amorphous SiO₂": {"valence": -0.87, "conduction": 7.67}}, "TASK": {"amorphous Hf₀.₅Zr₀.₅O₂": {"valence": 0.0, "conduction": 5.0}, "amorphous SiO₂": {"valence": -0.76, "conduction": 7.73}}, "r²SCAN": {"amorphous Hf₀.₅Zr₀.₅O₂": {"valence": 0.0, "conduction": 4.22}, "amorphous SiO₂": {"valence": -0.66, "conduction": 5.71}}}, "lowest held charges as the Fermi level rises through the gap of amorphous Hf₀.₅Zr₀.₅O₂": {"HSE06": ["+1", "0", "−2"], "HISS": ["+1", "0", "−2"], "TASK": ["0", "−2"], "r²SCAN": ["0", "−2"]}, "charge_transition_levels": [{"charges": "+1/0", "against amorphous Hf₀.₅Zr₀.₅O₂": {"in the gap": ["HSE06", "HISS"], "under the valence edge": ["TASK"]}, "in_HSE06": {"both_charges_can_be_the_lowest": true, "mass_weighted_distortion_angstrom_root_u": 13.9, "note": "The two charges differ in their bonds, so the distortion and any relaxation energy include that rebonding, which may have a barrier.", "note_on_the_distortion": "Its largest move is O50's, about 6 Å from the defect, and may be a rearrangement of the stack's own. The atoms within 5 Å of the defect give 7.7 Å√u.", "from the edges of amorphous Hf₀.₅Zr₀.₅O₂, eV": {"under_conduction": 5.22}, "from the edges of amorphous SiO₂, eV": {"over_valence": 0.85, "under_conduction": 6.62}, "at the fixed atoms of charge +1": {"vertical_level_eV": 1.58, "relaxation_energy_eV": 1.49}}}, {"charges": "0/−1", "eV": {"HSE06": 1.84, "HISS": 2.37, "TASK": 1.09, "r²SCAN": 0.83}, "against amorphous Hf₀.₅Zr₀.₅O₂": {"in the gap": ["HSE06", "HISS", "TASK", "r²SCAN"]}, "in_HSE06": {"both_charges_can_be_the_lowest": false, "mass_weighted_distortion_angstrom_root_u": 6.2, "note": "The two charges differ in their bonds, so the distortion and any relaxation energy include that rebonding, which may have a barrier.", "from the edges of amorphous Hf₀.₅Zr₀.₅O₂, eV": {"over_valence": 1.84, "under_conduction": 3.46}, "from the edges of amorphous SiO₂, eV": {"over_valence": 2.6, "under_conduction": 4.87}, "eV in a cell of twice the area": 1.7}}, {"charges": "0/−2", "eV": {"HSE06": 1.56, "HISS": 2.04, "TASK": 0.87, "r²SCAN": 0.75}, "against amorphous Hf₀.₅Zr₀.₅O₂": {"in the gap": ["HSE06", "HISS", "TASK", "r²SCAN"]}, "in_HSE06": {"both_charges_can_be_the_lowest": true, "mass_weighted_distortion_angstrom_root_u": 11.1, "note": "The two charges differ in their bonds, so the distortion and any relaxation energy include that rebonding, which may have a barrier.", "from the edges of amorphous Hf₀.₅Zr₀.₅O₂, eV": {"over_valence": 1.56, "under_conduction": 3.75}, "from the edges of amorphous SiO₂, eV": {"over_valence": 2.32, "under_conduction": 5.15}, "eV in a cell of twice the area": 1.47}}, {"charges": "−1/−2", "eV": {"HSE06": 1.28, "HISS": 1.71, "TASK": 0.65, "r²SCAN": 0.67}, "against amorphous Hf₀.₅Zr₀.₅O₂": {"in the gap": ["HSE06", "HISS", "TASK", "r²SCAN"]}, "in_HSE06": {"both_charges_can_be_the_lowest": false, "mass_weighted_distortion_angstrom_root_u": 6.0, "from the edges of amorphous Hf₀.₅Zr₀.₅O₂, eV": {"over_valence": 1.28, "under_conduction": 4.03}, "from the edges of amorphous SiO₂, eV": {"over_valence": 2.04, "under_conduction": 5.43}, "at the fixed atoms of charge −1": {"vertical_level_eV": 3.21, "relaxation_energy_eV": 1.93}, "eV in a cell of twice the area": 1.24}}], "U = E(q+1) + E(q−1) − 2E(q), in eV, by q": {"0": {"TASK": 1.79}, "−1": {"HISS": -0.67, "TASK": -0.44, "r²SCAN": -0.16}}, "charge_states": [{"charge": "+1", "in_HSE06": {"atoms": [{"atom": "O226", "bonds_angstrom": {"Zr1": 2.01, "Zr19": 2.043, "Zr23": 2.182}, "bond_angles_degrees": [101.1, 115.2, 134.9], "iao_charge": -0.77}, {"atom": "O43", "bonds_angstrom": {"Hf14": 2.194, "Zr1": 2.295, "Zr19": 2.311}, "bond_angles_degrees": [94.4, 96.0, 163.9], "iao_charge": -0.5, "iao_charge_in_the_clean_stack": -0.82}, {"atom": "Zr1", "bonds_angstrom": {"O47": 1.951, "O224": 1.971, "O226": 2.01, "O210": 2.089, "O215": 2.144, "O43": 2.295}, "iao_charge": 1.63, "iao_charge_in_the_clean_stack": 1.63}, {"atom": "O79", "bonds_angstrom": {"Zr35": 2.038, "Zr3": 2.074, "Hf6": 2.199}, "bond_angles_degrees": [100.0, 103.7, 121.1], "iao_charge": -0.77, "iao_charge_in_the_clean_stack": -0.76}, {"atom": "Zr9", "bonds_angstrom": {"O184": 2.022, "O56": 2.064, "O160": 2.067, "O163": 2.108, "O113": 2.151, "O100": 2.644}, "iao_charge": 1.64, "iao_charge_in_the_clean_stack": 1.63}, {"atom": "O204", "bonds_angstrom": {"Hf12": 2.056, "Zr13": 2.077, "Zr11": 2.179}, "bond_angles_degrees": [91.5, 130.9, 133.3], "iao_charge": -0.79, "iao_charge_in_the_clean_stack": -0.8}, {"atom": "Zr11", "bonds_angstrom": {"O181": 1.991, "O84": 2.024, "O194": 2.131, "O163": 2.155, "O204": 2.179, "O65": 2.216}, "iao_charge": 1.63, "iao_charge_in_the_clean_stack": 1.64}, {"atom": "O69", "bonds_angstrom": {"Hf20": 2.095, "Hf8": 2.111, "Hf34": 2.184}, "bond_angles_degrees": [95.3, 105.6, 118.3], "iao_charge": -0.8, "iao_charge_in_the_clean_stack": -0.83}], "new_bonds_angstrom": {"Zr1–O226": 2.01, "Hf6–O79": 2.2, "Zr9–O100": 2.64, "Hf14–O50": 2.22, "Zr19–O226": 2.04, "Hf20–O80": 2.66, "Zr23–O226": 2.18, "Zr33–O47": 2.11, "Hf36–O215": 2.21, "O210–O215": 1.48}, "broken_bonds_angstrom": {"Zr1–O79": 3.1, "Zr9–O204": 3.02, "Zr11–O69": 3.21, "Zr19–O47": 4.36, "Hf20–O50": 3.06, "Hf24–O195": 3.09, "Zr33–O215": 4.13}, "largest_move_of_a_host_atom_angstrom": {"within 5 Å": 2.17, "beyond": 0.64}, "hirshfeld_spins": {"O43": 0.75, "O160": 0.14}, "hyperfine_couplings_MHz": [{"atom": "O43", "isotope": "O-17", "isotropic": -47.7, "principal_values": [-292.4, 74.5, 74.7]}, {"atom": "O160", "isotope": "O-17", "isotropic": -25.6, "principal_values": [-76.7, -0.1, 0.1]}, {"atom": "O98", "isotope": "O-17", "isotropic": -6.9, "principal_values": [-16.3, -2.5, -1.9]}, {"atom": "O209", "isotope": "O-17", "isotropic": -4.4, "principal_values": [-8.8, -2.3]}], "localised_orbitals": [{"eV": 1.21, "spin": "down", "filling": 0.0, "share_on_the_near_atoms": 0.78, "largest_shares": {"O43": 0.69, "O160": 0.13}}], "included_correction_for_periodic_images_eV": 0.04, "near_atoms_angstrom": {"O226": [-0.08, -0.1, -0.1], "Zr1": [0.72, 1.37, -1.21], "Zr19": [-1.83, -0.04], "Zr23": [-2.2, 0.4, -0.21], "O47": [-1.17, 1.61, -1.6], "O43": [2.2, -0.38, -1.38], "O161": [-1.9, 1.1], "O71": [-0.44, -2.72, 0.97], "O83": [-2.07, -0.95, 1.91], "O193": [-2.31, -1.45, -1.31], "O209": [2.12, -1.55, 1.52], "O215": [0.52, 3.18, -0.08], "Si131": [-0.99, -2.1, 2.34], "O100": [0.47, -2.59, -2.01], "O76": [0.16, -1.34, 3.19], "O210": [1.92, 2.91, -0.46], "O224": [0.92, 1.32, -3.17], "Hf8": [-1.58, -3.09, -2.16], "O160": [2.28, -1.05, -3.66], "Hf14": [3.55, -1.93, -2.14], "O79": [3.51, 2.07, -2.37], "Zr35": [2.82, 0.95, -3.94], "Hf34": [-4.38, -1.68, -1.69], "Zr9": [0.66, -1.95, -4.57], "O163": [-1.31, -2.56, -4.11], "O184": [0.1, -0.28, -5.57], "O69": [-3.59, -3.45, -2.69], "Hf6": [-5.43, 1.31, -2.24], "Zr3": [3.75, 4.12, -2.55], "O56": [0.84, -3.97, -4.93], "O181": [-3.02, -0.97, -5.69], "Hf20": [-4.05, -5.34, -1.9], "Zr11": [-2.68, -2.94, -5.73], "O113": [1.7, -2.13, -6.44], "O204": [-0.96, -2.63, -7.03], "Zr13": [0.16, -0.96, -7.54], "O194": [-1.71, -4.83, -5.78], "O84": [-4.7, -2.9, -5.52], "O65": [-3.34, -3.81, -7.65], "Hf12": [-1.4, -4.33, -8.1]}}}, {"charge": "0", "formation_energy_eV": {"HSE06": 1.17, "HISS": 1.26, "r²SCAN": 0.95}, "in_HSE06": {"net_spin_moment_mu_B": 0, "atoms": [{"atom": "O226", "bonds_angstrom": {"Zr1": 2.038, "Zr19": 2.057, "Zr23": 2.158}, "bond_angles_degrees": [102.6, 105.6, 137.5], "iao_charge": -0.77}, {"atom": "Zr1", "bonds_angstrom": {"O224": 2.007, "O47": 2.026, "O226": 2.038, "O210": 2.097, "O43": 2.098, "O215": 2.25}, "iao_charge": 1.64, "iao_charge_in_the_clean_stack": 1.63}, {"atom": "O79", "bonds_angstrom": {"Zr35": 2.041, "Zr3": 2.063, "Hf6": 2.259}, "bond_angles_degrees": [101.3, 102.3, 117.3], "iao_charge": -0.77, "iao_charge_in_the_clean_stack": -0.76}, {"atom": "Zr19", "bonds_angstrom": {"O209": 1.949, "O71": 2.049, "O226": 2.057, "O43": 2.086, "O100": 2.135, "O198": 2.247}, "iao_charge": 1.59, "iao_charge_in_the_clean_stack": 1.6}, {"atom": "O47", "bonds_angstrom": {"Zr1": 2.026, "Zr23": 2.075, "Zr33": 2.13}, "bond_angles_degrees": [106.1, 108.8, 144.5], "iao_charge": -0.75, "iao_charge_in_the_clean_stack": -0.78}, {"atom": "Hf24", "bonds_angstrom": {"O72": 1.936, "O162": 2.004, "O80": 2.026, "O222": 2.052, "O191": 2.075}, "iao_charge": 1.62, "iao_charge_in_the_clean_stack": 1.61}, {"atom": "O195", "bonds_angstrom": {"Hf10": 2.001, "Zr33": 2.143, "Hf20": 2.201}, "bond_angles_degrees": [102.8, 110.3, 128.6], "iao_charge": -0.79, "iao_charge_in_the_clean_stack": -0.83}, {"atom": "Zr33", "bonds_angstrom": {"O107": 2.056, "O77": 2.119, "O189": 2.128, "O47": 2.13, "O195": 2.143, "O219": 2.203, "O106": 2.353}, "iao_charge": 1.63, "iao_charge_in_the_clean_stack": 1.61}], "new_bonds_angstrom": {"Zr1–O226": 2.04, "Hf6–O79": 2.26, "Zr19–O226": 2.06, "Zr23–O226": 2.16, "Zr33–O47": 2.13, "Hf36–O215": 2.24, "O210–O215": 1.48}, "broken_bonds_angstrom": {"Zr1–O79": 2.88, "Zr19–O47": 4.29, "Hf24–O195": 3.17, "Zr33–O215": 4.1, "Zr35–O43": 3.14, "Hf40–O207": 2.98}, "largest_move_of_a_host_atom_angstrom": {"within 5 Å": 2.15, "beyond": 0.71}, "included_correction_for_periodic_images_eV": 0.0, "near_atoms_angstrom": {"O226": [0.0, 0.0, 0.0], "Zr1": [0.87, 1.34, -1.26], "Zr19": [1.22, -1.65, -0.03], "Zr23": [-2.1, 0.43, -0.23], "O47": [1.56, -1.65], "O43": [2.17, -0.31, -1.31], "O71": [-0.39, -2.64, 0.75], "O161": [-1.88, 1.84], "O83": [-2.03, -0.96, 1.84], "O193": [-2.27, -1.39, -1.34], "Si131": [-0.96, -2.16, 2.17], "O100": [0.63, -2.6, -1.85], "O215": [0.52, 3.24, -0.1], "O209": [2.24, -1.86, 1.62], "O76": [0.18, -1.46, 3.11], "O210": [1.9, 3.04, -0.58], "O224": [0.94, 1.35, -3.27], "O77": [-3.54, 1.47, -1.34], "O198": [2.96, -2.92, -0.67], "Zr33": [-2.54, 2.67, -2.77], "O79": [3.44, 2.03, -2.37], "O189": [-1.87, 1.49, -4.41], "Zr35": [2.82, 1.06, -4.06], "O195": [-2.67, 4.18, -1.25], "O219": [-0.78, 3.65, -3.67], "Hf10": [-1.18, 5.15, -0.34], "O72": [-3.82, 3.44], "O191": [5.35, 1.45, 0.28], "O162": [4.02, 3.77, 1.39], "Hf6": [-5.45, 1.28, -2.18], "Zr3": [3.71, 4.07, -2.51], "O107": [-4.39, 2.36, -3.61], "Hf24": [-5.22, 3.47, 0.48], "O80": [5.39, 3.35, -1.5], "Hf20": [-3.99, -5.19, -1.9], "O106": [-3.38, 4.71, -3.58], "O222": [-5.05, 5.44, -0.06]}}, "change of HSE06's formation energy in a cell of twice the area, eV": 0.19, "higher_forms_without_the_electronic_search": {"r²SCAN": [{"eV_higher": 0.38, "net_spin_moment_mu_B": 0, "new_bonds_angstrom": {"Zr3–O210": 2.26, "Hf36–O226": 2.04, "O44–O226": 1.49}, "broken_bonds_angstrom": {"Zr35–O43": 3.17}}, {"eV_higher": 0.68, "net_spin_moment_mu_B": 0, "new_bonds_angstrom": {"Hf36–O88": 2.47, "Hf36–O179": 2.18, "Hf36–O226": 2.07, "O44–O226": 1.47}, "broken_bonds_angstrom": {"Hf36–O114": 3.34, "Hf36–O162": 3.32}}, {"eV_higher": 0.88, "net_spin_moment_mu_B": 0, "new_bonds_angstrom": {"Hf36–O226": 2.06, "O44–O226": 1.48}}]}}, {"charge": "−1", "formation_energy_eV": {"HSE06": 3.01, "HISS": 3.64, "r²SCAN": 1.78}, "in_HSE06": {"atoms": [{"atom": "O226", "bonds_angstrom": {"Zr19": 2.055, "Zr1": 2.068, "Zr23": 2.15}, "bond_angles_degrees": [102.4, 106.3, 133.4], "iao_charge": -0.78}, {"atom": "O215", "bonds_angstrom": {"Hf36": 2.207, "Hf10": 2.209, "Zr1": 2.23}, "bond_angles_degrees": [97.3, 113.2, 142.7], "iao_charge": -0.62, "iao_charge_in_the_clean_stack": -0.83}, {"atom": "O210", "bonds_angstrom": {"Hf36": 2.098, "Zr1": 2.12, "Zr3": 2.277}, "bond_angles_degrees": [109.8, 122.5, 122.8], "iao_charge": -0.64, "iao_charge_in_the_clean_stack": -0.72}, {"atom": "Zr1", "bonds_angstrom": {"O224": 2.027, "O47": 2.036, "O226": 2.068, "O210": 2.12, "O43": 2.157, "O215": 2.23}, "iao_charge": 1.66, "iao_charge_in_the_clean_stack": 1.63}, {"atom": "O79", "bonds_angstrom": {"Zr35": 2.017, "Zr3": 2.05, "Hf6": 2.131}, "bond_angles_degrees": [106.6, 108.1, 116.4], "iao_charge": -0.72, "iao_charge_in_the_clean_stack": -0.76}, {"atom": "Zr19", "bonds_angstrom": {"O209": 1.954, "O226": 2.055, "O43": 2.063, "O71": 2.064, "O100": 2.123, "O198": 2.282}, "iao_charge": 1.59, "iao_charge_in_the_clean_stack": 1.6}, {"atom": "O47", "bonds_angstrom": {"Zr1": 2.036, "Zr23": 2.065, "Zr33": 2.139}, "bond_angles_degrees": [106.6, 108.1, 143.3], "iao_charge": -0.75, "iao_charge_in_the_clean_stack": -0.78}, {"atom": "Hf24", "bonds_angstrom": {"O72": 1.943, "O162": 1.992, "O80": 2.026, "O222": 2.05, "O191": 2.07}, "iao_charge": 1.61, "iao_charge_in_the_clean_stack": 1.61}], "new_bonds_angstrom": {"Zr1–O226": 2.07, "Zr3–O210": 2.28, "Hf6–O79": 2.13, "Zr19–O226": 2.05, "Zr23–O226": 2.15, "Zr33–O47": 2.14, "Zr35–O120": 2.63, "Hf36–O215": 2.21}, "broken_bonds_angstrom": {"Zr1–O79": 2.97, "Zr19–O47": 4.22, "Hf24–O195": 3.13, "Zr33–O215": 3.9, "Zr35–O43": 3.16, "Hf40–O207": 2.9}, "largest_move_of_a_host_atom_angstrom": {"within 5 Å": 2.17, "beyond": 0.66}, "hirshfeld_spins": {"O215": 0.51, "O210": 0.41}, "hyperfine_couplings_MHz": [{"atom": "O215", "isotope": "O-17", "isotropic": -55.5, "principal_values": [-233.3, 32.9, 34.0]}, {"atom": "O210", "isotope": "O-17", "isotropic": -49.3, "principal_values": [-194.9, 22.8, 24.1]}, {"atom": "O79", "isotope": "O-17", "isotropic": -9.8, "principal_values": [-19.4, -5.1, -4.8]}, {"atom": "O179", "isotope": "O-17", "isotropic": -2.3, "principal_values": [-9.6, 1.3, 1.5]}], "localised_orbitals": [{"eV": 2.82, "spin": "down", "filling": 0.0, "share_on_the_near_atoms": 0.84, "largest_shares": {"O215": 0.46, "O210": 0.36}}], "included_correction_for_periodic_images_eV": -0.01, "near_atoms_angstrom": {"O226": [0.04, 0.12, 0.05], "Zr19": [1.23, -1.56, -0.05], "Zr23": [-2.06, 0.46, -0.25], "Zr1": [0.9, 1.51, -1.21], "O43": [2.17, -0.22, -1.31], "O47": [1.58, -1.68], "O71": [-0.38, -2.58, 0.75], "O83": [-0.92, 1.87], "O161": [-1.94, 1.89, 1.09], "O193": [-2.26, -1.38, -1.32], "Si131": [-0.93, -2.13, 2.18], "O100": [0.63, -2.55, -1.83], "O209": [2.25, -1.8, 1.6], "O215": [0.26, 3.37, -0.15], "O76": [0.21, -1.47, 3.13], "O224": [1.03, 1.53, -3.24], "O210": [2.25, 3.09, -0.79], "O198": [2.98, -2.87], "Zr33": [-2.55, 2.69, -2.77], "O79": [3.58, 1.95, -2.42], "Hf36": [1.94, 4.48, 0.75], "Zr35": [2.85, 1.1, -4.1], "Hf10": [-1.16, 5.06, -0.26], "O72": [-3.89, 3.42, 1.89], "O191": [5.37, 1.43, 0.28], "O162": [4.0, 3.72, 1.36], "Zr3": [3.61, 4.0, -2.38], "Hf6": [-5.42, 1.25, -2.2], "Hf24": [-5.23, 3.46, 0.48], "O80": [5.42, 3.36, -1.51], "O222": [-5.08, 5.44, -0.02]}}, "change of HSE06's formation energy in a cell of twice the area, eV": 0.04, "higher_forms_without_the_electronic_search": {"r²SCAN": [{"eV_higher": 0.25, "new_bonds_angstrom": {"Zr1–O226": 2.11, "Zr3–O210": 2.27, "Hf6–O79": 2.18, "Zr19–O226": 2.06, "Zr23–O226": 2.17, "Zr33–O47": 2.15, "Zr35–O120": 2.64}, "broken_bonds_angstrom": {"Zr19–O47": 4.18, "Zr33–O215": 3.07, "Zr35–O43": 3.18}}]}}, {"charge": "−2", "formation_energy_eV": {"HSE06": 4.3, "HISS": 5.35, "r²SCAN": 2.45}, "in_HSE06": {"net_spin_moment_mu_B": 0, "atoms": [{"atom": "O226", "bonds_angstrom": {"Zr19": 2.056, "Zr1": 2.084, "Zr23": 2.149}, "bond_angles_degrees": [102.4, 107.9, 130.9], "iao_charge": -0.79}, {"atom": "Zr1", "bonds_angstrom": {"O224": 2.045, "O47": 2.058, "O226": 2.084, "O210": 2.109, "O215": 2.175, "O43": 2.259}, "iao_charge": 1.67, "iao_charge_in_the_clean_stack": 1.63}, {"atom": "O79", "bonds_angstrom": {"Zr35": 1.984, "Zr3": 2.046, "Hf6": 2.088}, "bond_angles_degrees": [109.1, 109.3, 119.9], "iao_charge": -0.71, "iao_charge_in_the_clean_stack": -0.76}, {"atom": "Zr19", "bonds_angstrom": {"O209": 1.955, "O43": 2.045, "O226": 2.056, "O71": 2.076, "O100": 2.11, "O198": 2.312}, "iao_charge": 1.58, "iao_charge_in_the_clean_stack": 1.6}, {"atom": "O47", "bonds_angstrom": {"Zr23": 2.051, "Zr1": 2.058, "Zr33": 2.122}, "bond_angles_degrees": [106.8, 108.1, 142.7], "iao_charge": -0.75, "iao_charge_in_the_clean_stack": -0.78}, {"atom": "Hf24", "bonds_angstrom": {"O72": 1.95, "O162": 1.975, "O80": 2.04, "O191": 2.053, "O222": 2.061}, "iao_charge": 1.6, "iao_charge_in_the_clean_stack": 1.61}, {"atom": "O195", "bonds_angstrom": {"Hf10": 2.033, "Zr33": 2.149, "Hf20": 2.187}, "bond_angles_degrees": [106.5, 109.1, 124.5], "iao_charge": -0.81, "iao_charge_in_the_clean_stack": -0.83}, {"atom": "Zr33", "bonds_angstrom": {"O107": 2.065, "O77": 2.115, "O47": 2.122, "O195": 2.149, "O189": 2.166, "O219": 2.193, "O106": 2.295}, "iao_charge": 1.63, "iao_charge_in_the_clean_stack": 1.61}], "new_bonds_angstrom": {"Zr1–O226": 2.08, "Zr3–O210": 2.12, "Hf6–O79": 2.09, "Zr19–O226": 2.06, "Zr23–O226": 2.15, "Hf28–O89": 2.48, "Zr33–O47": 2.12, "Hf36–O215": 2.13}, "broken_bonds_angstrom": {"Zr1–O79": 3.04, "Zr19–O47": 4.21, "Hf24–O195": 3.06, "Zr33–O215": 3.86, "Zr35–O43": 3.09}, "largest_move_of_a_host_atom_angstrom": {"within 5 Å": 2.21, "beyond": 0.44}, "included_correction_for_periodic_images_eV": 0.02, "near_atoms_angstrom": {"O226": [0.06, 0.2, 0.06], "Zr19": [1.22, -1.49, -0.07], "Zr23": [-2.04, 0.49, -0.27], "Zr1": [0.92, 1.66, -1.16], "O43": [2.18, -0.21, -1.33], "O47": [1.64, -1.67], "O71": [-0.38, -2.53, 0.76], "O83": [-1.99, -0.9, 1.91], "O193": [-2.24, -1.37, -1.31], "O161": [-2.05, 1.91, 1.1], "O100": [0.63, -2.54, -1.8], "Si131": [-0.92, -2.11, 2.2], "O209": [2.24, -1.72, 1.59], "O215": [0.16, 3.4, -0.1], "O76": [0.22, -1.46, 3.17], "O224": [1.06, 1.6, -3.2], "O210": [2.46, 3.04, -0.77], "O77": [-3.51, 1.42, -1.4], "O198": [2.98, -2.87, -0.68], "Zr33": [-2.55, 2.71, -2.77], "O79": [3.63, 1.9, -2.5], "O189": [-1.83, 1.45, -4.37], "Hf10": [-1.18, 4.93, -0.14], "Zr35": [2.83, 1.03, -4.1], "O195": [-2.74, 4.12, -1.16], "O219": [-0.82, 3.67, -3.71], "O191": [5.39, 1.42, 0.3], "O72": [-4.0, 3.39, 1.97], "O162": [4.02, 3.72, 1.36], "Zr3": [3.58, 3.94, -2.32], "Hf6": [-5.41, 1.23, -2.27], "O107": [-4.36, 2.32, -3.69], "Hf24": [-5.24, 3.43, 0.47], "O80": [5.44, 3.34, -1.55], "O106": [-3.4, 4.71, -3.52], "Hf20": [-3.99, -5.2, -1.83], "O222": [-5.1, 5.43, -0.03]}}, "change of HSE06's formation energy in a cell of twice the area, eV": 0.0, "higher_forms_without_the_electronic_search": {"r²SCAN": [{"eV_higher": 0.26, "net_spin_moment_mu_B": 0, "new_bonds_angstrom": {"Zr1–O226": 2.08, "Hf6–O79": 2.26, "Zr19–O226": 2.02, "Zr23–O226": 2.2, "Hf24–O77": 2.81, "Zr33–O47": 2.06}, "broken_bonds_angstrom": {"Zr1–O79": 3.05, "Zr19–O47": 3.91}}, {"eV_higher": 0.78, "net_spin_moment_mu_B": 0, "new_bonds_angstrom": {"Hf24–O206": 2.03, "Hf28–O89": 2.42, "Hf36–O206": 2.45, "Hf40–O162": 2.01, "Si129–O226": 1.6, "Si154–O226": 1.6}, "broken_bonds_angstrom": {"Hf24–O195": 3.21, "Zr39–O105": 3.06, "Hf40–O207": 3.47, "Si129–O206": 3.38, "Si154–O162": 3.06}}]}}], "charges_tried_and_not_held": {"HSE06": {"+2": "the charge or a change of bonds went elsewhere in the stack"}, "r²SCAN": {"+1": "a hole lay in the stack's own filled states, wholly or in part"}}, "agreement_of_the_functionals": {"formation_energies_of_one_sign": "4 of 4"}, "run_times": ["r²SCAN relaxation in our DFT code, 14 runs (225 to 226 atoms): 88 to 1,454 s each on 16 vCPUs (AMD EPYC, Intel Xeon).", "search of the defect's forms with the learned potential PET-MAD, 2 runs (226 atoms): 346 to 643 s each on 16 vCPUs (AMD EPYC).", "r²SCAN single point with a search for lower states in our DFT code, 4 runs (225 to 226 atoms): 170 to 455 s each on 16 vCPUs (AMD EPYC, Intel Xeon).", "r²SCAN rough single points on the proposed forms in our DFT code, 5 runs (226 atoms): 106 to 255 s each on 16 vCPUs (AMD EPYC, AMD EPYC 9755, Intel Xeon).", "relaxations with a learned potential, and not DFT, 6 runs (226 atoms): 8 to 20 s each on one shared H100.", "HSE06 relaxation in our DFT code, 7 runs (225 to 226 atoms): 561 to 5,053 s each on 16 vCPUs (AMD EPYC, AMD EPYC 9755, Intel Xeon).", "HSE06 single point with a search for lower states in our DFT code (225 atoms): 45 s on one H200.", "HSE06 relaxation in our DFT code, 5 runs (226 to 451 atoms): 46 to 394 s each on one H100.", "HSE06 single point with a search for lower states in our DFT code, 7 runs (226 atoms): 42 to 86 s each on one H100.", "HISS single point with a search for lower states in our DFT code, 4 runs (226 atoms): 62 to 65 s each on one H100.", "HISS single point with a search for lower states in our DFT code (225 atoms): 69 s on one H200.", "TASK single point with a search for lower states in our DFT code, 4 runs (226 atoms): 14 to 16 s each on one H100.", "TASK single point with a search for lower states in our DFT code (225 atoms): 179 s on 16 vCPUs (AMD EPYC).", "r²SCAN relaxation in our DFT code (225 atoms): 17 s on one H100.", "HSE06 relaxation in our DFT code (450 atoms): 49 s on one H200."]}